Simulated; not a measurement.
{"formula": "CaNi(SO4)2", "space_group": "C2/m", "property": "electric field gradients and quadrupole couplings", "method": {"name": "r²SCAN+U (U = 2.4 eV on Ni)", "program": "our DFT code", "known_error": "In our tests on 74 crystals, none a known magnet or with a U, 83 quadrupole couplings lay typically 10% from the measured ones, but small ones can be far off, and in four salts with nearly degenerate d orbitals Fe's Mössbauer splittings were mostly 1.6 to 3 times too large."}, "notes": ["The gradients are for atoms at rest. Vzz is the tensor's principal value of largest size. A coupling is the size of eQVzz/h, for the isotope's tabulated quadrupole moment Q (Stone, IAEA, INDC(NDS)-0833, 2021). A site's number counts its element's sites in the structure's order.", "The gradient at Ni is less sure than the known error says. In our repeats of gradients over 0.3 × 10²¹ V/m² that passed our other checks, our DFT code's and VASP's sizes differed by over a quarter at 17 of 48 sites of Ni and 12 of 44 of Ir, against 4% of all others.", "The gradients are those of the magnetic state, whose order, uneven filling of the orbitals or slight distortion can give a site a gradient or an asymmetry that the structure's symmetry forbids. Where it makes a site's atoms differ, the largest is given. An NQR line leaves out the hyperfine field of that order, which would split it.", "The remaining notes are on the crystal's structure and ground state.", "In our tests on oxides of divalent Mn or Ni, the gap in r²SCAN with a U was mostly too narrow, by up to 1.8 eV.", "r²SCAN+U can choose the wrong magnetic order, or give one to a crystal that really has none."], "caution": "Some of these results are doubtful; see the notes after them.", "values": {"sites": {"Ca": {"Vzz_1e21_V_per_m2": -3.26, "asymmetry": 0.52, "isotope": "43Ca", "quadrupole_coupling_size_MHz": 3.22, "highest_NQR_line_MHz": 0.67}, "Ni": {"Vzz_1e21_V_per_m2": -2.96, "asymmetry": 0.15, "isotope": "61Ni", "quadrupole_coupling_size_MHz": 11.6, "highest_NQR_line_MHz": 5.81}, "S": {"Vzz_1e21_V_per_m2": 0.81, "asymmetry": 1.0, "isotope": "33S", "quadrupole_coupling_size_MHz": 1.36, "highest_NQR_line_MHz": 0.787}, "O1": {"Vzz_1e21_V_per_m2": 14.2, "asymmetry": 0.28, "Vzz_axis": "towards a neighbouring S", "isotope": "17O", "quadrupole_coupling_size_MHz": 8.8, "highest_NQR_line_MHz": 2.6}, "O2": {"Vzz_1e21_V_per_m2": 13.3, "asymmetry": 0.14, "Vzz_axis": "towards a neighbouring S", "isotope": "17O", "quadrupole_coupling_size_MHz": 8.22, "highest_NQR_line_MHz": 2.46}, "O3": {"Vzz_1e21_V_per_m2": 14.1, "asymmetry": 0.24, "Vzz_axis": "towards a neighbouring S", "isotope": "17O", "quadrupole_coupling_size_MHz": 8.74, "highest_NQR_line_MHz": 2.59}}}, "structure": {"cell": {"a": 7.978, "b": 5.217, "c": 6.996, "beta": 92.4}, "sites": [["Ca", "2a", 0, 0, 0], ["Ni", "2c", 0, 0, 0.5], ["S", "4i", 0.3636, 0, 0.7251], ["O", "4i", 0.248, 0, 0.5589], ["O", "4i", 0.2827, 0, 0.91], ["O", "8j", 0.0272, 0.2667, 0.2799]], "relaxed_in": "r²SCAN+U (U = 2.4 eV on Ni)", "starting_structure": "a calculated one from the Alexandria database"}, "ground_state": {"method": "r²SCAN+U", "program": "our DFT code", "energy_above_hull_meV_per_atom": 15, "magnetic_order": "antiferromagnetic"}, "notes_on_the_results": {"notes": ["By Löwdin's projections, O1's p orbital along the axis of Vzz holds 1.47 electrons, and the two across it 1.79 each on average; O2's p orbital along the axis of Vzz holds 1.45 electrons, and the two across it 1.78 each on average; O3's p orbital along the axis of Vzz holds 1.46 electrons, and the two across it 1.80 each on average. These counts move charge from anions to cations, so they compare only between sites with like neighbours, and to about 0.03 electron. In our tests such counts followed large changes of a gradient, but not always those of about 10%.", "Where the asymmetry is near 1, Vzz's sign and axis say little."]}, "run_times": {"this_property": ["Our DFT code, r²SCAN+U single point with electric field gradients (24 atoms, 144 k-points, spin-polarised): 36 s on 16 vCPUs (AMD EPYC).", "Our DFT code, r²SCAN+U single point (24 atoms, 144 k-points, spin-polarised): 45 s on 16 vCPUs (AMD EPYC).", "Together these used 22 vCPU-minutes."]}}